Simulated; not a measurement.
{"formula": "TlPd2Se3", "space_group": "P-3m1", "property": "surface energy and band edges", "of": {"face": "(0 0 0 1)", "termination": "Tl, with 3 Se at 0.84 Å beneath it as cut"}, "method": {"name": "r²SCAN on a slab, with HSE06 for the band edges that are marked so", "program": "dft", "known_error": "In our tests on ten faces, ionisation energies were on average 0.4 eV off in HSE06 and 0.8 in r²SCAN, and up to 1.1 and 1.7 too low (MgO), and seven faces' affinities 0.3 and 0.4 eV off on average, and up to 0.9 and 1.2; the surface energy is untested."}, "notes": ["The cut breaks 12.6 Tl–Se (3.32 Å) bonds per nm², for the two new faces together.", "The slab is bare and stoichiometric. A learned potential (PET-OMat) chose its cut and starting positions, from which r²SCAN relaxed it, with its middle held. A reconstruction may have been missed."], "caution": "Some of these results are doubtful; see the notes after them.", "structure": {"cell": {"a": 7.414, "c": 5.957}, "sites": [["Tl", "2d", "1/3", "2/3", 0.3551], ["Pd", "1a", 0, 0, 0], ["Pd", "3e", 0.5, 0, 0], ["Se", "6i", 0.1694, 0.8306, 0.7853]], "relaxed_in": "r²SCAN", "starting_structure": "a calculated one from the Materials Project", "slab": {"atoms": 36, "thickness_A": 17.9, "surface_cell": {"a": 7.41, "b": 7.41, "gamma": 120.0}}}, "values": {"surface_energy_J_per_m2": 0.12, "ionisation_energy_eV": 4.68, "electron_affinity_eV": 4.45, "ionisation_energy_hse06_eV": 4.76, "electron_affinity_hse06_eV": 4.21, "gap_at_face_eV": 0.22, "tensile_surface_stress_averaged_over_directions_N_per_m": 0.3, "outer_atoms_move_out_from_slab_middle_A": {"Tl": -0.05}}, "ground_state": {"method": "r²SCAN", "program": "dft", "energy_above_hull_meV_per_atom": 0, "magnetic_order": "none"}, "notes_on_the_results": {"notes": ["The face is weakly bound and r²SCAN lacks long-range dispersion forces, so its surface energy may be too low.", "The values leave out spin–orbit coupling, which takes the crystal's gap from 0.22 to 0.19 eV, and can move both band edges.", "The remaining notes are on the crystal's structure and ground state.", "Without spin–orbit coupling, a narrow gap in r²SCAN of a compound of Sb, Te, Hg or Tl can be too wide as well as too narrow."]}, "run_times": {"this_property": ["The learned potential PET-OMat, first guess at the structure, which DFT may not use (12 atoms): 11 s on 4 vCPUs (Intel Xeon).", "The learned potential PET-OMat, screening and relaxations of candidate slabs (at most 128 atoms, 13 faces): 4.9 min on 16 vCPUs (Intel Xeon).", "r²SCAN relaxation in a fixed cell, 2 runs (9 k-points, cell with vacuum): 10 s (24 atoms, 4 steps) and 10 s (36 atoms, 2 steps) on 16 vCPUs (AMD EPYC).", "r²SCAN single point, 4 runs: from 12 s (12 atoms, 96 k-points) to 39 s (36 atoms, 16 k-points, cell with vacuum) on 4 vCPUs (Intel Xeon), summing to 98 s.", "r²SCAN single point with band energies (36 atoms, 16 k-points, bands at 7 k-points, cell with vacuum): 13 s on 16 vCPUs (AMD EPYC).", "r²SCAN single point with band energies (12 atoms, 80 k-points, bands at 1 k-point): 9 s on 4 vCPUs (Intel Xeon).", "HSE06 single point with band energies (12 atoms, 80 k-points, bands at 8 k-points): 44 s on 16 vCPUs (AMD EPYC).", "HSE06 single point (12 atoms, 80 k-points): 70 s on 16 vCPUs (AMD EPYC).", "HSE06 single point with band energies, 2 runs (12 atoms, 80 k-points): 78 s (bands at 14 k-points) and 1.9 min (bands at 15 k-points) on 16 vCPUs (AMD EPYC).", "HSE06 single point (24 atoms, 9 k-points, cell with vacuum): 31 s on 16 vCPUs (AMD EPYC).", "Together these used 3.1 vCPU-hours."]}}